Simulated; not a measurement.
{"formula": "FeNi2RhN", "space_group": "P4/mmm", "property": "electric field gradients and quadrupole couplings", "method": {"name": "r²SCAN", "program": "our DFT code", "known_error": "In our tests on 74 crystals, none a known magnet or with a U, 83 quadrupole couplings lay typically 10% from the measured ones, but small ones can be far off, and in four salts with nearly degenerate d orbitals Fe's Mössbauer splittings were mostly 1.6 to 3 times too large."}, "notes": ["The gradients are for atoms at rest. Vzz is the tensor's principal value of largest size. A coupling is the size of eQVzz/h, for the isotope's tabulated quadrupole moment Q (Stone, IAEA, INDC(NDS)-0833, 2021).", "The gradient at Ni is less sure than the known error says. In our repeats of gradients over 0.3 × 10²¹ V/m² that passed our other checks, our DFT code's and VASP's sizes differed by over a quarter at 17 of 48 sites of Ni and 12 of 44 of Ir, against 4% of all others.", "The gradients are those of the magnetic state, whose order, uneven filling of the orbitals or slight distortion can give a site a gradient or an asymmetry that the structure's symmetry forbids. Where it makes a site's atoms differ, the largest is given. An NQR line leaves out the hyperfine field of that order, which would split it.", "The remaining notes are on the crystal's structure and ground state.", "r²SCAN can give a metal moments that are too large, or that the real one lacks, and can choose the wrong order."], "caution": "Some of these results are doubtful; see the notes after them.", "values": {"sites": {"Fe": {"Vzz_1e21_V_per_m2": -3.47, "asymmetry": 0.0}, "Ni": {"Vzz_1e21_V_per_m2": 2.02, "asymmetry": 0.19, "isotope": "61Ni", "quadrupole_coupling_size_MHz": 7.93, "highest_NQR_line_MHz": 3.99}, "Rh": {"Vzz_1e21_V_per_m2": 0.21, "asymmetry": 0.0}, "N": {"Vzz_1e21_V_per_m2": -0.44, "asymmetry": 0.0, "Vzz_axis": "along c (towards a neighbouring Fe)", "isotope": "14N", "quadrupole_coupling_size_MHz": 0.219, "highest_NQR_line_MHz": 0.164}}}, "structure": {"cell": {"a": 3.749, "c": 3.858}, "sites": [["Fe", "1a", 0, 0, 0], ["Ni", "2e", 0, 0.5, 0.5], ["Rh", "1c", 0.5, 0.5, 0], ["N", "1b", 0, 0, 0.5]], "relaxed_in": "r²SCAN", "starting_structure": "a calculated one from the Alexandria database"}, "ground_state": {"method": "r²SCAN", "program": "our DFT code", "energy_above_hull_meV_per_atom": 59, "magnetic_order": "ferromagnetic"}, "notes_on_the_results": {"notes": ["By Löwdin's projections, N's p orbital along the axis of Vzz holds 1.48 electrons, and the two across it 1.47 each on average. These counts move charge from anions to cations, so they compare only between sites with like neighbours, and to about 0.03 electron. In our tests an imbalance of under 0.2 electron followed the gradient poorly.", "At Fe, Ni and Rh, a coarser mesh of k-points may change the gradient by up to a quarter, or by 0.04 × 10²¹ V/m² where it is small.", "The remaining notes are on the crystal's structure and ground state.", "The ground state leaves out spin–orbit coupling, which is strong on Rh, and can change or remove the moments, and with them the order and any gap."]}, "run_times": {"this_property": ["Our DFT code, r²SCAN single point with electric field gradients (5 atoms, 7,168 k-points, spin-polarised): 43 s on 16 vCPUs (Intel Xeon).", "Our DFT code, r²SCAN single point with electric field gradients (5 atoms, 3,380 k-points, spin-polarised): 65 s on 4 vCPUs (Intel Xeon).", "Our DFT code, r²SCAN single point (5 atoms, 1,568 k-points, spin-polarised): 51 s on 4 vCPUs (Intel Xeon).", "Together these used 19 vCPU-minutes."]}}